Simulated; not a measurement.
{"step": "(Cp)* → cyclo[CCHCHCHCH]* + H*", "abbreviations": {"Cp": "cyclopentadienyl, C5H5"}, "face": "IrSi(011)", "about": "Part of a network of reactions for the thermal atomic layer deposition of IrSi on itself. The slab was cut from the crystal at rev-vdW-DF2's lattice (a = 5.556, b = 3.295, c = 6.265 Å), and is 7.4 Å thick, with its lowest 50% of atoms held and Si outermost. In rev-vdW-DF2 it had the lowest surface energy, by only 1 to 3%, of 38 endings of 9 low-index faces that aren't polar, each in its smallest cell, at chemical potentials midway between those of the film's equilibria with its two neighbouring solids. In rev-vdW-DF2's tests of this slab with Cl, CO and an adatom, a finer k-mesh than the energies' moved an energy of adsorption by up to 0.03 eV (1.6%), and more held layers by 0.07 eV (4.1%), where the percentages are of those energies' mean size.", "method": "Plane-wave PAW DFT in our DFT code. rev-vdW-DF2 made the structures and vibrations, from starts that learned potentials proposed, and r²SCAN+rVV10, optB88-vdW and RPBE are single points on those structures. optB88-vdW is close kin to rev-vdW-DF2, so their agreement shows little, and RPBE has no dispersion, so it binds large fragments too weakly. A star marks what is adsorbed. Each fragment is alone in its cell on a clean face, where a film that grows is crowded and rough. Energies are electronic, with no zero-point energy unless they say so. The slab is Ir48Si48, with its lowest 48 atoms held, in a cell of 1.57 nm² by 25 Å, with a dipole correction. Its k-mesh is 2×2 shifted for structures and 2×2 shifted for energies, which are extrapolated from a Gaussian smearing of 0.2 eV. Each energy had a search for lower electronic states. rev-vdW-DF2's also tested for a magnet, and the other methods have spin only where it found one. Wavenumbers are with the slab held still, so by the reduced mass the stretch of a bond to one of its atoms is too low, by up to about half where that atom is much the lighter. Reactants and products are each at their lowest found, and apart, from runs that aren't among those timed here. Atoms count as bonded within 1.22 times the sum of their covalent radii plus 0.1 Å, and hollows of different stacking aren't told apart.", "search": "The learned potential PET-MAD began 18 scans and 40 guesses with the bonds half made, and refined the lowest, which it also tried at 24 other places. Another learned potential climbed from 32 copies of the lowest tops. DFT tried 3 of the lowest paths, and a lower one may exist. Moves between sites and conformers are taken to be faster than the step. One calculator jumped between all these structures, which is the likely cause of any warning on its trajectory's energy.", "known_errors": ["Against 15 barriers of small molecules on Ru, Rh, Ir and NiAl, derived from measurements (three are those of functionals that match molecular beams, one of them RPBE), the mean absolute error was 0.41 eV (46% of the mean size) in rev-vdW-DF2, 0.50 (55%) in r²SCAN+rVV10, 0.35 (39%) in optB88-vdW and 0.16 (18%) in RPBE. On average rev-vdW-DF2 put the 7 from the gas 0.56 eV (77%) too low, the 5 splittings on the surface 0.29 eV (31%) too low and the 3 recombinations 0.28 eV (22%) too high. In rev-vdW-DF2, 29 differences between them of over 0.2 eV (0.87 on average) were 58% off, and 86% had the right sign. So rev-vdW-DF2 missed our pass mark (0.2 eV and 25%, with differences under 50% off and 85% right in sign). RPBE met it. Trends between faces are barely tested. No measured case had a halogen, a precursor or a large ligand, or was on Mo or a silicide.", "A random 162 steps were searched again on PET-MAD alone, about three times as hard and from another seed. In rev-vdW-DF2 its top was over 0.1 eV lower (about 14% of a typical barrier) in 24, and that much higher in 11. Only 10 of the lower ones were converged saddles that lead to the products, and those were at most 0.5 eV lower.", "As a test of the program alone, VASP made r²SCAN+rVV10 single points on the same structures for 1099 steps of smaller fragments without spin. Its barriers differed from our DFT code's by a mean 0.004 eV (0.6% of their mean size), and by at most 0.03."], "outcome": "The top is a saddle that was converged on DFT's forces, with a negative curvature along its mode. DFT relaxations from its two sides gave the structures before and after it. Those could stop at 0.05 eV/Å, so either may be a shelf and no true minimum.", "top_above_the_reactants_eV": {"rev-vdW-DF2": 0.99, "r²SCAN+rVV10": 1.14, "optB88-vdW": 1.01, "RPBE": 1.11, "range": "0.15 eV, 14% of their mean size (0.15 eV without RPBE)"}, "reaction_energy_eV": {"rev-vdW-DF2": 0.3, "r²SCAN+rVV10": 0.12, "optB88-vdW": 0.42, "RPBE": 0.39, "range": "0.30 eV, 98% of their mean size (0.30 eV without RPBE)", "signs": "agree"}, "rates": {"about": "By transition-state theory, at kT/h over the highest in free energy of the top and the two sides, with no tunnelling, diffusion or count of equivalent paths. Where two fragments meet, a constant is per site, and is to be multiplied by both coverages. The adsorbate's atoms vibrate harmonically on a rigid slab, with imaginary modes and those under 50 cm⁻¹ raised to that, which understates the entropy of what is loosely bound.", "°C": [200, 300, 400], "forward": {"rev-vdW-DF2_zero_point_change_to_the_top_eV": -0.14, "rev-vdW-DF2_prefactor_over_the_top_at_300_°C_per_s": "1.8e+13", "log10_rate_constant_per_s": {"rev-vdW-DF2": [4.2, 5.8, 7.0], "r²SCAN+rVV10": [2.6, 4.5, 5.9], "optB88-vdW": [3.9, 5.6, 6.8], "RPBE": [2.8, 4.7, 6.1], "range": [1.6, 1.3, 1.1], "range_without_RPBE": [1.6, 1.3, 1.1]}}, "backward": {"rev-vdW-DF2_zero_point_change_to_the_top_eV": -0.04, "rev-vdW-DF2_prefactor_over_the_top_at_300_°C_per_s": "6.7e+12", "log10_rate_constant_per_s": {"rev-vdW-DF2": [6.0, 7.2, 8.1], "r²SCAN+rVV10": [2.4, 4.3, 5.6], "optB88-vdW": [7.0, 8.0, 8.8], "RPBE": [5.5, 6.9, 7.8], "range": [4.6, 3.7, 3.2], "range_without_RPBE": [4.6, 3.7, 3.2]}}}, "in_rev-vdW-DF2": {"apart": {"(Cp)*": "C to 1 Ir; C to 1 Si (×2)", "cyclo[CCHCHCHCH]*": "C to 1 Ir and 1 Si; C to 1 Si", "H*": "H to 1 Ir"}, "along_the_path": {"before": {"eV_against_the_top_on_the_structures_mesh": -0.81, "parting_C7–H8_Å": 1.09, "bonded": "C to 1 Si; C to 1 Ir"}, "top": {"eV_against_the_top_on_the_structures_mesh": 0.0, "parting_C7–H8_Å": 1.54, "bonded": "C to 1 Si; C to 2 Ir; H to 1 Ir"}, "after": {"eV_against_the_top_on_the_structures_mesh": -0.37, "parting_C7–H8_Å": 2.44, "bonded": "C to 1 Si; C to 2 Ir; H to 1 Ir"}}, "at_the_top": {"bonds_to_the_slab_Å": {"C5–Si(s)": [2.03], "C7–Ir(s)": [2.15, 2.3], "H8–Ir(s)": [1.68]}, "own_bonds_Å": {"C1–C3": 1.38, "C3–C5": 1.45, "C5–C7": 1.52, "C1–C9": 1.42, "C7–C9": 1.44}, "bader_charge_e": -0.5, "bader_charges_e": {"C1": -0.03, "C3": -0.03, "C5": -0.46, "C7": -0.21, "C9": -0.04}, "work_function_eV": {"clean": 4.95, "with_it": 4.46}, "d_band_centre_of_the_bonded_atoms_when_clean_eV": -2.11, "largest_move_of_a_slab_atom_Å": 0.39, "wavenumbers_cm-1": "775i 90 119 209 216 266 339 482 563 606 749 799 808 838 855 906 944 1014 1061 1087 1161 1220 1312 1383 1457 1835 3039 3086 3114 3131", "structure_Å": "C1 0.00 0.00 2.80; H2 -0.08 0.89 3.42; C3 -0.88 -1.07 2.78; H4 -1.77 -1.18 3.40; C5 -0.49 -2.01 1.75; H6 -0.58 -3.09 1.95; C7 0.80 -1.47 1.16; H8 1.99 -2.41 1.44; C9 1.03 -0.24 1.85; H10 1.92 0.38 1.71; Si(s) -1.67 -1.69 0.12; Ir(s) 0.28 -0.45 -0.84; Ir(s) 2.22 -2.33 -0.21"}}, "run_times": ["a search for a fragment's poses with the learned potential PET-MAD (106 atoms): 592 s on 16 vCPUs (AMD EPYC).", "a search for a step's saddles with the learned potential PET-MAD (106 atoms): 515 s on 16 vCPUs (AMD EPYC).", "rev-vdW-DF2 search for a saddle and its ends in our DFT code, with the learned potential PET-MAD choosing the steps, 2 runs (106 atoms): 621 to 727 s each on 16 vCPUs (AMD EPYC).", "rev-vdW-DF2 relaxation of a slab in our DFT code (96 atoms): 55 s on 16 vCPUs (AMD EPYC).", "rev-vdW-DF2 single point on a slab in our DFT code, with a search for lower electronic states, 3 runs (96 to 106 atoms): 29 to 272 s each on 16 vCPUs (AMD EPYC).", "r²SCAN+rVV10 single point on a slab in our DFT code, with a search for lower electronic states, 2 runs (96 to 106 atoms): 116 to 213 s each on 16 vCPUs (AMD EPYC, Intel Xeon).", "optB88-vdW single point on a slab in our DFT code, with a search for lower electronic states, 2 runs (96 to 106 atoms): 31 to 78 s each on 16 vCPUs (AMD EPYC, Intel Xeon).", "RPBE single point on a slab in our DFT code, with a search for lower electronic states, 2 runs (96 to 106 atoms): 21 to 31 s each on 16 vCPUs (AMD EPYC).", "searches for saddles and their ends with a learned potential, and not DFT (106 atoms): 7 s on one shared H100.", "rev-vdW-DF2 force constants of an adsorbate by finite differences in our DFT code, 2 runs (106 atoms): 783 to 966 s each on 16 vCPUs (Intel Xeon)."]}